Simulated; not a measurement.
{"material": "amorphous Y₀.₆Ti₀.₄O₁.₇ on monolayer MoS₂", "family": "amorphous insulators on monolayer channels", "design": {"channel": "MoS2", "host": "Y", "guest": "Ti", "share": 0.4, "nitrogen": 0}, "what": "one periodic stack of amorphous Y₀.₆Ti₀.₄O₁.₇ and monolayer MoS₂, with two interfaces", "formula": "Mo12Ti16Y24H8O72S24", "method": "A stack is periodic, with one perfect trigonal prismatic sheet of 12 formula units between the two faces of a film of the insulator. The film was melted and quenched alone by the learned potential PET-MAD, with every mass set to 25 u, and four hydrogens on each face, which extra anions balance (two H₂O in an oxide). Restraints kept it within 21 Å, the anions apart, and each hydrogen on an anion near its face. That potential, with D3's dispersion, laid the sheet on the film and set the stack's height. Then r²SCAN+rVV10 relaxed its atoms for up to about eight steps at Γ, and r²SCAN at one other k-point lined up the sheet and the film's middle by the potentials at their atoms. The insulator's edges are medians over 6 cells of the glass alone, which PET-MAD quenched and r²SCAN relaxed. They are from PBE0 with 1/ε∞ of exact exchange, in one snapshot of PET-MAD's zero-point and 300 K vibrations. The sheet is cut from the 2H crystal, as r²SCAN+rVV10 relaxes that. Its edges are the free sheet's in HSE06, each moved as spin–orbit coupling moves r²SCAN's. The code is our DFT code, but for the crystal, the spin–orbit shifts and the glass's ε∞, which are VASP's.", "check_against_measurements": {"summary": "This method failed its check, against 20 barriers for holes by photoemission on MoS₂ and WS₂ of one or more layers. A change of insulator was 1.31 eV off (root mean square), where 0.5 was allowed and predicting no change gives 1.28. The values were 1.0 eV off, and the worst, one each of TiO₂ and ZnO, 2.5 eV. Three changes of channel on silica were 0.95 eV off, against 0.57. Six conduction edges by internal photoemission were from 0.4 eV too low to 1.4 eV too high. These figures are from before hydrogen was tethered to the anions in the melt. The channel's gap, which the barrier for electrons subtracts, is unchecked, as are the density, the permittivity and the bonds.", "properties": {}}, "caveats": ["The barriers rest on the dipoles of the film's faces, which the potential and the assumed amount of hydrogen set, and the standard errors leave that out. The potential feels no long-range field, and nothing keeps a film unpolarised. So a stack's barriers are for the film's middle, between faces whose own can differ by 2 eV. An insulator that is grown on a sheet may meet it quite differently, and its screening of the sheet's gap isn't included.", "A stack has a gap if r²SCAN gives it over 0.3 eV at its one k-point. The others are averaged in, and the mean is unsound if they are the majority.", "By our own rule, a cell is partly crystallised if its cations' strongest Bragg peak is over half a perfect crystal's. Glassy ones have 0.15 to 0.4 of it, and some lie between.", "The hybrid's gaps of these glasses can miss those of real films by about 2 eV either way. Silica's is 9.9 eV against a measured 8.9 (Afanas'ev and Stesmans, 2000).", "The quick quench leaves defects in some films, such as molecules of water, or silicon with under four anions."], "this_stack": {"electron_barrier_ev": 3.012, "hole_barrier_ev": 0.374, "r2scan_gap_at_one_k_point_ev": 1.53}, "mean_of_all_stacks": {"electron_barrier_ev": 2.565, "hole_barrier_ev": 0.818, "percent_with_a_gap": 100.0}, "partly_crystallised": false, "strongest_bragg_peak_of_the_cations": 0.258, "closest_pair_across_without_hydrogen": {"atoms": "S–O", "angstrom": 2.97}, "hydrogens_on_no_anion": 0, "oxygens_with_two_or_more_hydrogens": 0, "quench_ps": 15.0, "structure_from_learned_potential": {"lattice_angstrom": [[11.0, 0.0, 0.0], [-5.5, 9.526, 0.0], [0.0, 0.0, 22.404]], "sites_fractional": [["Mo", 0.1759, 0.6785, 0.0704], ["S", 0.8434, 0.3418, 0.0016], ["S", 0.8425, 0.3443, 0.1392], ["Mo", 0.3422, 0.0091, 0.0724], ["S", 0.0095, 0.6775, 0.0004], ["S", 0.0089, 0.6782, 0.1394], ["Mo", 0.1767, 0.1766, 0.0711], ["S", 0.8421, 0.844, 0.0011], ["S", 0.8418, 0.8434, 0.1401], ["Mo", 0.3436, 0.512, 0.0706], ["S", 0.0113, 0.1767, 0.0011], ["S", 0.009, 0.1744, 0.1391], ["Mo", 0.5103, 0.8446, 0.071], ["S", 0.1764, 0.5114, 0.001], ["S", 0.1756, 0.5119, 0.1395], ["Mo", 0.5098, 0.3441, 0.0713], ["S", 0.1749, 0.0084, 0.003], ["S", 0.1741, 0.0092, 0.1409], ["Mo", 0.6768, 0.6778, 0.0702], ["S", 0.3429, 0.3446, 0.0017], ["S", 0.3432, 0.3454, 0.1401], ["Mo", 0.8419, 0.009, 0.0702], ["S", 0.5096, 0.6784, 0.0011], ["S", 0.5122, 0.679, 0.1394], ["Mo", 0.6757, 0.1751, 0.0714], ["S", 0.3437, 0.8454, 0.0018], ["S", 0.3427, 0.8425, 0.141], ["Mo", 0.8432, 0.5115, 0.07], ["S", 0.5085, 0.1752, 0.0031], ["S", 0.5096, 0.1778, 0.1414], ["Mo", 0.0073, 0.8424, 0.0708], ["S", 0.6752, 0.5101, 0.0012], ["S", 0.6774, 0.512, 0.14], ["Mo", 0.0104, 0.3432, 0.0704], ["S", 0.6757, 0.0104, 0.0013], ["S", 0.6778, 0.0105, 0.1408], ["O", 0.9834, 0.7857, 0.3397], ["O", 0.8407, 0.7061, 0.6331], ["Y", 0.7014, 0.1353, 0.6974], ["Y", 0.9908, 0.1553, 0.6304], ["Y", 0.5048, 0.5184, 0.3115], ["O", 0.0146, 0.1615, 0.4472], ["O", 0.8106, 0.0076, 0.707], ["Y", 0.1473, 0.2125, 0.8568], ["Y", 0.8148, 0.1206, 0.3013], ["O", 0.5761, 0.4782, 0.6591], ["Y", 0.4961, 0.2431, 0.8173], ["O", 0.8664, 0.5193, 0.7002], ["O", 0.4496, 0.6488, 0.7576], ["Y", 0.8227, 0.9363, 0.8115], ["Y", 0.8365, 0.2745, 0.8377], ["Y", 0.3968, 0.7413, 0.6677], ["O", 0.5541, 0.2062, 0.4056], ["O", 0.3663, 0.4448, 0.5134], ["O", 0.8382, 0.7606, 0.8601], ["O", 0.9825, 0.4882, 0.387], ["Ti", 0.2605, 0.2023, 0.5347], ["O", 0.4695, 0.6638, 0.3713], ["O", 0.4204, 0.7376, 0.5656], ["Ti", 0.4258, 0.5722, 0.4436], ["Y", 0.9887, 0.5948, 0.476], ["Y", 0.4, 0.4448, 0.719], ["Y", 0.486, 0.1792, 0.313], ["O", 0.7977, 0.1543, 0.6003], ["O", 0.4459, 0.4298, 0.4023], ["O", 0.1609, 0.7965, 0.4333], ["Y", 0.3335, 0.81, 0.4886], ["O", 0.914, 0.2998, 0.739], ["O", 0.163, 0.5782, 0.7376], ["Ti", 0.8418, 0.8561, 0.3413], ["O", 0.6086, 0.474, 0.7931], ["O", 0.1241, 0.357, 0.3694], ["O", 0.975, 0.0409, 0.3251], ["O", 0.3366, 0.5254, 0.6409], ["O", 0.7643, 0.5521, 0.4307], ["O", 0.8792, 0.5086, 0.5744], ["O", 0.7847, 0.7619, 0.7458], ["O", 0.6137, 0.8794, 0.8433], ["Ti", 0.9984, 0.4582, 0.6972], ["Y", 0.8256, 0.5478, 0.3316], ["Ti", 0.1668, 0.1047, 0.7263], ["Ti", 0.2451, 0.8749, 0.7321], ["O", 0.221, 0.8061, 0.6581], ["O", 0.2727, 0.5937, 0.4598], ["O", 0.9578, 0.5132, 0.8347], ["O", 0.0222, 0.396, 0.6265], ["Ti", 0.6098, 0.0972, 0.4466], ["O", 0.2637, 0.0371, 0.3446], ["O", 0.6776, 0.294, 0.6299], ["O", 0.0558, 0.0476, 0.7915], ["Ti", 0.1667, 0.8496, 0.357], ["O", 0.9837, 0.3845, 0.5004], ["O", 0.6215, 0.3963, 0.2997], ["Y", 0.1809, 0.1858, 0.3748], ["Ti", 0.9784, 0.3213, 0.4207], ["Y", 0.1981, 0.4888, 0.554], ["O", 0.6742, 0.5358, 0.541], ["O", 0.5899, 0.0641, 0.287], ["O", 0.8306, 0.8537, 0.4258], ["O", 0.5931, 0.6951, 0.4882], ["O", 0.9983, 0.3124, 0.2592], ["O", 0.8684, 0.9642, 0.5595], ["Ti", 0.1404, 0.5575, 0.8217], ["Ti", 0.7615, 0.6778, 0.4819], ["Y", 0.5206, 0.5811, 0.5818], ["O", 0.2208, 0.0289, 0.5708], ["O", 0.1334, 0.4003, 0.841], ["O", 0.1834, 0.2532, 0.6877], ["Ti", 0.7445, 0.502, 0.6319], ["O", 0.0237, 0.9722, 0.6695], ["O", 0.2947, 0.6934, 0.8605], ["O", 0.7274, 0.0234, 0.4793], ["O", 0.4871, 0.9331, 0.4099], ["O", 0.1328, 0.2524, 0.5595], ["O", 0.7053, 0.8972, 0.3141], ["O", 0.3133, 0.269, 0.7841], ["O", 0.805, 0.1984, 0.3902], ["Ti", 0.45, 0.7728, 0.8113], ["O", 0.5269, 0.9768, 0.6454], ["O", 0.1474, 0.6887, 0.5454], ["O", 0.4026, 0.8692, 0.7566], ["O", 0.9694, 0.5467, 0.2622], ["O", 0.642, 0.1819, 0.782], ["Y", 0.6365, 0.9344, 0.5692], ["Y", 0.5422, 0.3498, 0.4713], ["O", 0.0909, 0.7933, 0.7743], ["Y", 0.4359, 0.0989, 0.6061], ["O", 0.3204, 0.1576, 0.8844], ["O", 0.4986, 0.0239, 0.5212], ["Ti", 0.8194, 0.3199, 0.5643], ["O", 0.6696, 0.3072, 0.8845], ["O", 0.4417, 0.2766, 0.5622], ["Ti", 0.8783, 0.0034, 0.4797], ["O", 0.9359, 0.7583, 0.5103], ["O", 0.3182, 0.0673, 0.7143], ["O", 0.3646, 0.6033, 0.2657], ["O", 0.6317, 0.7805, 0.6394], ["O", 0.7034, 0.2772, 0.5021], ["O", 0.2465, 0.7611, 0.3168], ["O", 0.7287, 0.6759, 0.3092], ["O", 0.9115, 0.1325, 0.862], ["Y", 0.8661, 0.6346, 0.7884], ["Y", 0.1371, 0.5233, 0.3091], ["Y", 0.0573, 0.8106, 0.5946], ["O", 0.3277, 0.2881, 0.2919], ["Y", 0.4811, 0.8387, 0.3205], ["O", 0.2884, 0.1809, 0.4587], ["Ti", 0.8084, 0.839, 0.6751], ["H", 0.9215, 0.4709, 0.2343], ["H", 0.3587, 0.6011, 0.2228], ["H", 0.2721, 0.2596, 0.2561], ["H", 0.0008, 0.3176, 0.2164], ["H", 0.3186, 0.1047, 0.9188], ["H", 0.8584, 0.763, 0.9019], ["H", 0.5919, 0.5332, 0.8198], ["H", 0.6883, 0.3729, 0.9163]]}, "structure_after_r2scan": {"lattice_angstrom": [[11.0, 0.0, 0.0], [-5.5, 9.526, 0.0], [0.0, 0.0, 22.404]], "sites_fractional": [["Mo", 0.1975, 0.6843, 0.0702], ["S", 0.8645, 0.349, 0.9997], ["S", 0.8638, 0.3503, 0.1383], ["Mo", 0.3647, 0.0161, 0.0727], ["S", 0.0317, 0.6852, 0.0002], ["S", 0.0304, 0.6828, 0.1402], ["Mo", 0.1994, 0.184, 0.0712], ["S", 0.8648, 0.8501, 0.0012], ["S", 0.8629, 0.8502, 0.1406], ["Mo", 0.3648, 0.5179, 0.0705], ["S", 0.0341, 0.1832, 0.0], ["S", 0.0311, 0.1826, 0.139], ["Mo", 0.5318, 0.8508, 0.0707], ["S", 0.1985, 0.5183, 0.0001], ["S", 0.1952, 0.5161, 0.1391], ["Mo", 0.5315, 0.35, 0.0707], ["S", 0.1968, 0.0141, 0.0035], ["S", 0.197, 0.0164, 0.1419], ["Mo", 0.6977, 0.6836, 0.0703], ["S", 0.365, 0.3515, 0.0012], ["S", 0.366, 0.352, 0.1405], ["Mo", 0.8644, 0.0168, 0.0697], ["S", 0.5312, 0.6844, 0.0005], ["S", 0.5328, 0.6844, 0.1401], ["Mo", 0.6971, 0.1828, 0.0701], ["S", 0.3652, 0.8517, 0.0013], ["S", 0.3646, 0.8483, 0.1413], ["Mo", 0.865, 0.5174, 0.0695], ["S", 0.5283, 0.1808, 0.0019], ["S", 0.5325, 0.1846, 0.1414], ["Mo", 0.0299, 0.849, 0.0716], ["S", 0.697, 0.5169, 0.0006], ["S", 0.6994, 0.5175, 0.1401], ["Mo", 0.0313, 0.3498, 0.0692], ["S", 0.6973, 0.0165, 0.0], ["S", 0.6995, 0.018, 0.1403], ["O", 0.976, 0.7831, 0.3371], ["O", 0.8336, 0.7045, 0.6343], ["Y", 0.6907, 0.1316, 0.6986], ["Y", 0.9813, 0.1531, 0.631], ["Y", 0.4956, 0.514, 0.3119], ["O", 0.0058, 0.159, 0.4477], ["O", 0.8013, 0.005, 0.7083], ["Y", 0.144, 0.2138, 0.8537], ["Y", 0.8083, 0.1184, 0.3033], ["O", 0.5665, 0.4763, 0.6593], ["Y", 0.4978, 0.2505, 0.82], ["O", 0.8618, 0.5203, 0.7], ["O", 0.4414, 0.6452, 0.7584], ["Y", 0.8174, 0.9363, 0.8109], ["Y", 0.8361, 0.2762, 0.8371], ["Y", 0.3893, 0.7388, 0.6675], ["O", 0.5467, 0.2049, 0.4067], ["O", 0.359, 0.4408, 0.5132], ["O", 0.8409, 0.7658, 0.8596], ["O", 0.9742, 0.4848, 0.3869], ["Ti", 0.252, 0.1987, 0.5355], ["O", 0.4561, 0.6573, 0.3705], ["O", 0.4118, 0.7329, 0.565], ["Ti", 0.4159, 0.5666, 0.4434], ["Y", 0.9783, 0.5902, 0.4761], ["Y", 0.3881, 0.441, 0.7175], ["Y", 0.4791, 0.1756, 0.3149], ["O", 0.7878, 0.1503, 0.6009], ["O", 0.4366, 0.4244, 0.4019], ["O", 0.1496, 0.7903, 0.4321], ["Y", 0.3234, 0.8061, 0.488], ["O", 0.905, 0.297, 0.7387], ["O", 0.1553, 0.5748, 0.7367], ["Ti", 0.8353, 0.853, 0.3414], ["O", 0.6145, 0.4781, 0.7974], ["O", 0.1183, 0.3555, 0.3707], ["O", 0.9682, 0.0398, 0.3256], ["O", 0.3266, 0.5217, 0.6406], ["O", 0.7562, 0.5471, 0.4306], ["O", 0.871, 0.5061, 0.5748], ["O", 0.7745, 0.7596, 0.7464], ["O", 0.6079, 0.8761, 0.8442], ["Ti", 0.9891, 0.4554, 0.6966], ["Y", 0.818, 0.5444, 0.3313], ["Ti", 0.1582, 0.1, 0.7246], ["Ti", 0.2441, 0.8787, 0.7309], ["O", 0.217, 0.8056, 0.6575], ["O", 0.2632, 0.589, 0.4596], ["O", 0.9528, 0.5158, 0.8345], ["O", 0.0116, 0.3922, 0.6257], ["Ti", 0.6017, 0.095, 0.4479], ["O", 0.2556, 0.0345, 0.3453], ["O", 0.6718, 0.2937, 0.6316], ["O", 0.051, 0.0462, 0.7912], ["Ti", 0.1588, 0.8466, 0.3562], ["O", 0.9747, 0.3814, 0.5006], ["O", 0.6139, 0.3927, 0.2989], ["Y", 0.1744, 0.1845, 0.376], ["Ti", 0.9708, 0.3183, 0.4217], ["Y", 0.1894, 0.4858, 0.554], ["O", 0.6668, 0.5334, 0.5418], ["O", 0.5841, 0.0629, 0.2865], ["O", 0.8247, 0.8499, 0.4256], ["O", 0.5845, 0.6904, 0.4867], ["O", 0.9864, 0.3107, 0.2588], ["O", 0.8591, 0.9608, 0.5593], ["Ti", 0.1341, 0.5579, 0.8201], ["Ti", 0.7527, 0.6735, 0.4815], ["Y", 0.5117, 0.5794, 0.5814], ["O", 0.2111, 0.0246, 0.5708], ["O", 0.1229, 0.3984, 0.8401], ["O", 0.1722, 0.251, 0.6893], ["Ti", 0.735, 0.4999, 0.6312], ["O", 0.0155, 0.9713, 0.6697], ["O", 0.2874, 0.6937, 0.86], ["O", 0.7177, 0.0183, 0.4786], ["O", 0.4786, 0.9316, 0.4096], ["O", 0.1247, 0.2495, 0.5605], ["O", 0.699, 0.8951, 0.314], ["O", 0.3125, 0.2695, 0.7839], ["O", 0.7969, 0.1967, 0.3911], ["Ti", 0.4442, 0.7715, 0.8114], ["O", 0.5195, 0.9739, 0.6451], ["O", 0.1382, 0.6849, 0.5451], ["O", 0.4002, 0.8698, 0.7562], ["O", 0.9636, 0.542, 0.2618], ["O", 0.6358, 0.181, 0.7844], ["Y", 0.6272, 0.9315, 0.569], ["Y", 0.5335, 0.3473, 0.4723], ["O", 0.0895, 0.7985, 0.773], ["Y", 0.4256, 0.0938, 0.6061], ["O", 0.3198, 0.1673, 0.8871], ["O", 0.4888, 0.0185, 0.5211], ["Ti", 0.811, 0.3167, 0.5658], ["O", 0.6736, 0.3117, 0.888], ["O", 0.4336, 0.2728, 0.5627], ["Ti", 0.8695, 0.9993, 0.4797], ["O", 0.9264, 0.7538, 0.5107], ["O", 0.313, 0.0681, 0.7105], ["O", 0.3568, 0.598, 0.2648], ["O", 0.6225, 0.7778, 0.6395], ["O", 0.6929, 0.2723, 0.5038], ["O", 0.2409, 0.7595, 0.3165], ["O", 0.7194, 0.672, 0.3099], ["O", 0.9083, 0.1315, 0.863], ["Y", 0.8645, 0.6376, 0.7866], ["Y", 0.1326, 0.5231, 0.3119], ["Y", 0.0499, 0.8059, 0.5949], ["O", 0.3184, 0.2845, 0.2919], ["Y", 0.4756, 0.8375, 0.3218], ["O", 0.2806, 0.1782, 0.4592], ["Ti", 0.7979, 0.8357, 0.6754], ["H", 0.9232, 0.4538, 0.2404], ["H", 0.3466, 0.593, 0.222], ["H", 0.2614, 0.2508, 0.2565], ["H", 0.0213, 0.3053, 0.2202], ["H", 0.3111, 0.1054, 0.9192], ["H", 0.8784, 0.7788, 0.8993], ["H", 0.5928, 0.5455, 0.8147], ["H", 0.7069, 0.3983, 0.9095]]}, "definitions": "The barrier for holes is the channel's valence edge less the insulator's, and that for electrons is the insulator's conduction edge less the channel's. By our own rule, the glass's valence edge passes over one filled level for every 20 anions, which in oxides usually puts it 0.2 to 0.7 eV under the highest, and with nitrogen can put it further. Its conduction edge passes over up to as many empty levels that are spread over fewer than ten atoms.", "run_times": ["r²SCAN and HSE06 on the channel in our DFT code, 2 runs (3 to 12 atoms): 8 to 30 s each on 16 vCPUs (AMD EPYC, Intel Xeon).", "melt, quench and vibrations of the glass with PET-MAD, 6 runs (100 atoms): 2,021 to 2,573 s each on 4 vCPUs (AMD EPYC).", "r²SCAN relaxation of the glass in our DFT code, 6 runs (100 atoms): 117 to 569 s each on 16 vCPUs (AMD EPYC, Intel Xeon).", "levels of the glass in our DFT code, once with HSE06 and twice with dielectric-dependent PBE0, 6 runs (100 atoms): 233 to 410 s each on 16 vCPUs (AMD EPYC, Intel Xeon).", "melt and quench of the film with PET-MAD, 16 runs (120 atoms): 960 to 2,424 s each on 4 vCPUs (AMD EPYC, Intel Xeon).", "relaxation of the sheet on the film with PET-MAD and D3, 16 runs (156 atoms): 257 to 1,316 s each on 4 vCPUs (AMD EPYC, Intel Xeon).", "r²SCAN+rVV10 relaxation of the stack in our DFT code, 15 runs (156 atoms): 80 to 132 s each on 16 vCPUs (AMD EPYC, Intel Xeon).", "r²SCAN+rVV10 relaxation of the stack in our DFT code, with no result as it stopped with an error, 2 runs: 105 to 126 s each on 16 vCPUs (AMD EPYC)."]}